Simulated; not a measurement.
{"formula": "Gd6IrI10", "space_group": "P-1", "property": "electric field gradients and quadrupole couplings", "method": {"name": "r²SCAN+rVV10", "program": "dft", "known_error": "These runs use the DFT code's usual PAW data, as the ground state did."}, "notes": ["The gradients are for atoms at rest. Vzz is the tensor's principal value of largest size. A coupling is the size of eQVzz/h, for the isotope's tabulated quadrupole moment Q (Stone, IAEA, INDC(NDS)-0833, 2021). A site's number counts its element's sites in the structure's order.", "Spin–orbit coupling is left out, which can move the gradients at and beside Gd, Ir and I. In our tests it moved some heavy elements' by next to nothing, and Bi's in Bi₂Se₃ by over half.", "The gradient at Gd1, Gd2 and Gd3 is less sure than the known error says: in our tests on three metals, Gd's was 0.4 to 1.6 times the measured one.", "The gradients are those of the magnetic state, whose order, uneven filling of the orbitals or slight distortion can give a site a gradient or an asymmetry that the structure's symmetry forbids. Where it makes a site's atoms differ, the largest is given. An NQR line leaves out the hyperfine field of that order, which would split it.", "The remaining notes are on the crystal's structure and ground state.", "r²SCAN+rVV10 can choose the wrong magnetic order, or give one to a crystal that really has none."], "caution": "Some of these results are doubtful; see the notes after them.", "values": {"sites": {"Gd1": {"Vzz_1e21_V_per_m2": -6.7, "asymmetry": 0.47, "isotope": "155Gd", "quadrupole_coupling_size_MHz": 206, "highest_NQR_line_MHz": 107}, "Gd2": {"Vzz_1e21_V_per_m2": -14.5, "asymmetry": 0.26, "isotope": "155Gd", "quadrupole_coupling_size_MHz": 446, "highest_NQR_line_MHz": 226}, "Gd3": {"Vzz_1e21_V_per_m2": -16.5, "asymmetry": 0.25, "isotope": "155Gd", "quadrupole_coupling_size_MHz": 507, "highest_NQR_line_MHz": 256}, "Ir": {"Vzz_1e21_V_per_m2": 42.1, "asymmetry": 0.39, "Vzz_axis": "towards a neighbouring Gd", "isotope": "191Ir", "quadrupole_coupling_size_MHz": 830, "highest_NQR_line_MHz": 425}, "I1": {"Vzz_1e21_V_per_m2": -16.6, "asymmetry": 0.91, "isotope": "127I", "quadrupole_coupling_size_MHz": 275, "highest_NQR_line_MHz": 74.0}, "I2": {"Vzz_1e21_V_per_m2": 4.28, "asymmetry": 0.9, "isotope": "127I", "quadrupole_coupling_size_MHz": 71.2, "highest_NQR_line_MHz": 19.1}, "I3": {"Vzz_1e21_V_per_m2": -17.1, "asymmetry": 0.86, "isotope": "127I", "quadrupole_coupling_size_MHz": 285, "highest_NQR_line_MHz": 77.1}, "I4": {"Vzz_1e21_V_per_m2": -9.93, "asymmetry": 0.59, "isotope": "127I", "quadrupole_coupling_size_MHz": 165, "highest_NQR_line_MHz": 46.8}, "I5": {"Vzz_1e21_V_per_m2": 8.69, "asymmetry": 0.21, "isotope": "127I", "quadrupole_coupling_size_MHz": 145, "highest_NQR_line_MHz": 43.0}}}, "structure": {"cell": {"a": 7.688, "b": 9.595, "c": 9.678, "alpha": 107.81, "beta": 97.25, "gamma": 105.32}, "sites": [["Gd", "2i", 0.0289, 0.7158, 0.9152], ["Gd", "2i", 0.1142, 0.0396, 0.7534], ["Gd", "2i", 0.3627, 0.1331, 0.1727], ["Ir", "1a", 0, 0, 0], ["I", "2i", 0.0885, 0.3732, 0.8157], ["I", "2i", 0.2053, 0.7299, 0.6404], ["I", "2i", 0.2719, 0.0909, 0.4676], ["I", "2i", 0.364, 0.4645, 0.2772], ["I", "2i", 0.4503, 0.812, 0.0935]], "relaxed_in": "r²SCAN+rVV10", "starting_structure": "a guess, made by putting other elements into another crystal's structure, and relaxing or resizing it with learned potentials"}, "ground_state": {"method": "r²SCAN+rVV10", "program": "dft", "energy_above_hull_meV_per_atom": 0, "magnetic_order": "antiferromagnetic", "kind_of_order_is_decided_in_this_method": false}, "notes_on_the_results": {"notes": ["By Löwdin's projections in the DFT code, Ir's d orbitals hold 7.85 electrons, and dxy + dx²−y² − (dxz + dyz)/2 − dz² is 0.00, with z along the axis of Vzz. These counts move charge from anions to cations, so they compare only between sites with like neighbours, and to about 0.03 electron. A positive imbalance makes Vzz more positive, but uneven p orbitals, which aren't counted, often outweigh it.", "The gradient at Ir is less sure than the known error says.", "Where the asymmetry is near 1, Vzz's sign and axis say little.", "The remaining notes are on the crystal's structure and ground state.", "The magnetic order is undecided, since the lowest states are too close to rank with confidence.", "The ground state's band edges weren't searched for again with spin–orbit coupling, so its gap with that may be too wide.", "In r²SCAN+rVV10, a gap as narrow as this crystal's is often half the real one, or less."]}, "run_times": {"this_property": ["r²SCAN+rVV10 single point with electric field gradients (34 atoms, 40 k-points, spin-polarised): 1.9 min on 16 vCPUs (Intel Xeon).", "r²SCAN+rVV10 single point (34 atoms, 40 k-points, spin-polarised): 7.6 min on 16 vCPUs (Intel Xeon).", "Together these used 2.5 vCPU-hours."]}}